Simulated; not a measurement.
{"formula": "Na2NiO2", "space_group": "Cmc2_1", "property": "refractive index and optical absorption", "method": {"name": "r²SCAN+U by independent particles, moved to HSE06's gap, without excitons, local fields, phonons or spin–orbit coupling", "program": "dft"}, "notes": ["The onsets share the error of HSE06's gap. In our tests on eight compounds of Cr, Fe, Co or Ni without moments, HSE06's gap was always wider than the measured one, by 0.5 to 2.3 eV, about as much as it lay above plain r²SCAN's.", "Coordinates of k are in the reciprocal axes of the conventional cell.", "The remaining notes are on the crystal's structure and ground state.", "In a compound of low-spin Fe, Co or Ni without moments, the gap in r²SCAN+U can be too wide as well as too narrow."], "caution": "Some of these results are doubtful; see the notes after them.", "structure": {"cell": {"a": 2.811, "b": 10.034, "c": 8.233}, "sites": [["Na", "4a", 0, 0.1041, 0], ["Na", "4a", 0, 0.3501, 0.1781], ["Ni", "4a", 0, 0.3785, 0.8459], ["O", "4a", 0, 0.0199, 0.2578], ["O", "4a", 0, 0.2212, 0.4406]], "relaxed_in": "r²SCAN+U (U = 2.4 eV on Ni)", "starting_structure": "a measured one from the Crystallography Open Database"}, "values": {"refractive_index_at_long_wavelengths": 1.88, "electronic_permittivity": 3.52, "refractive_index_at_589_nm": 1.93, "refractive_index_at_589_nm_by_polarisation": {"along a": 2.04, "along b": 1.89, "along c": 1.86}, "birefringence_at_long_wavelengths": 0.164, "birefringence_at_589_nm": 0.184, "abbe_number": 22, "onset_of_direct_absorption_at_1_per_μm_eV": 4.08, "onset_above_band_gap_eV": 0.24, "onset_of_direct_absorption_at_10_per_μm_eV": 4.7, "direct_absorption_at_589_nm_per_μm": 0, "efficiency_of_an_ideal_solar_cell_0.5_μm_thick_by_direct_absorption_percent": 0.0}, "ground_state": {"method": "r²SCAN+U", "program": "dft", "energy_above_hull_meV_per_atom": 0, "magnetic_order": "none"}, "notes_on_the_results": {"notes": ["The shift to HSE06's gap, of 1.35 eV, is probably set by d or f levels. It would then be false for the other transitions, and this spectrum far from the real one.", "Every transition is moved up by 1.35 eV, which makes the least direct gap 4.02 eV, as in HSE06. The band gap in HSE06 is 3.84 eV, and without phonons nothing is absorbed between the two.", "The transition across r²SCAN+U's least direct gap, at a point near k = (0.4, 0, 0), is forbidden or nearly so: its Kane energy 2|p|²/m is under 0.01 eV. No transition at that point up to 3.0 eV higher has a mean Kane energy of 1 eV.", "The polarisations' onsets lie close together: their spread, from where one reaches 1 per μm to where all do, is 0.02 eV.", "Up to 11 eV, the mean ε₂, smoothed, has 5 peaks, of which the lowest in energy and the most prominent are 2.0 at 4.9 eV, 6.5 at 5.9 eV, 5.7 at 7.8 eV and 5.1 at 8.2 eV.", "If this gap lies between the filled and the empty d levels of Ni, HSE06 may overstate it, since in pyrite it sets such levels over 1 eV farther apart than GW does (Zhang and Jiang, 2021, Front. Chem. 9, 747972). The onsets would then be too high, and the index too low."], "on_the_method": {"known_error": "In our test on pyrite, in which so large a shift was set by d levels, this method put the edge of absorption over 1 eV too high."}}, "run_times": {"this_property": ["HSE06 single point with band energies (10 atoms, 96 k-points, bands at 3 k-points): 27 s on 16 vCPUs (AMD EPYC).", "r²SCAN+U single point with independent-particle optics, 2 runs (10 atoms, 432 k-points): 41 s (1 k-point for the optics, 26 empty bands) and 9.3 min (38 empty bands) on 4 vCPUs (AMD EPYC).", "Together these used 47 vCPU-minutes."]}}